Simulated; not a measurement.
{"formula": "ZrTi2Ni4As4", "space_group": "Pm", "property": "Seebeck coefficient against doping and temperature", "of": {"carriers": "electrons"}, "method": {"name": "Boltzmann equation at a constant relaxation time, on HSE06's bands with spin–orbit coupling, as our own script fitted them to its levels and r²SCAN's", "program": "The DFT code and BoltzTraP2 26.3.1", "known_error": "In our tests on five undoped semimetals at 300 K, it had the wrong sign in two, and missed the measured coefficients by 8 to 79 μV/K, while it gave another, Fe₂VAl, a false gap of about 1 eV. In later tests with the DFT code on ScAs and WSi₂, whose bands overlap by over 1 eV, it had the right signs, and missed their small coefficients by up to 7 μV/K. Our only test on a doped crystal whose bands overlap by over 0.1 eV in r²SCAN was Cu₃SbSe₄, which is really a semiconductor, and there it missed measured coefficients by up to 370 μV/K."}, "notes": ["BoltzTraP2 interpolated the bands from 646 k-points that symmetry leaves distinct, and misses further points near the edges by about 4 meV.", "Each mass is that of one parabolic band with as many electrons and the same conductivity or Seebeck coefficient. Those are of the electrons alone, and count the undoped crystal's own among them.", "The values without an axis are for grains of all orientations side by side. In so low a symmetry the axes are the conductivity's principal ones, which are found anew at each doping and temperature.", "While one sign of carrier conducts, the coefficient depends on how the relaxation time changes with energy, and not on its length. The second set of values has scattering in proportion to the density of states, which in doped crystals missed measurements by more, nearly always falling short, and sometimes had the wrong sign. Among undoped semimetals it had the measured sign in CoSi, NbP, NbAs, TaAs and ScAs, but on r²SCAN's bands not in Fe₂VAl.", "Doping only moves the Fermi level in the static crystal's bands, which is crude at 10²¹ per cm³. Phonon drag and polarons are left out, and whether the crystal can be so doped or so heated isn't calculated."], "caution": "Some of these results are doubtful; see the notes after them.", "values": {"net_doping_per_cm3": [1e+18, 1e+19, 1e+20, 1e+21], "seebeck_coefficient_microvolt_per_K": {"300 K": [0, -1, -6, -22], "600 K": [1, 0, -5, -36], "900 K": [3, 2, -2, -31]}, "seebeck_coefficient_with_scattering_by_density_of_states_microvolt_per_K": {"300 K": [11, 11, 8, 11], "600 K": [19, 19, 19, 25], "900 K": [27, 27, 28, 36]}, "seebeck_coefficient_by_axis_microvolt_per_K": {"best conducting": {"300 K": [20, 19, 14, -24], "600 K": [35, 34, 30, -45], "900 K": [46, 45, 42, 7]}, "second": {"300 K": [-20, -21, -24, -16], "600 K": [-35, -36, -38, -15], "900 K": [-47, -47, -49, -55]}, "third": {"300 K": [-10, -11, -16, -30], "600 K": [-19, -20, -25, -55], "900 K": [-26, -26, -31, -60]}}, "conductivity_over_relaxation_time_1e18_per_ohm_m_s": {"300 K": [22, 22, 23, 30], "600 K": [25, 25, 25, 30], "900 K": [28, 28, 28, 31]}, "conductivity_over_relaxation_time_by_axis_1e18_per_ohm_m_s": {"best conducting": {"300 K": [31, 31, 30, 40], "600 K": [36, 36, 35, 38], "900 K": [42, 42, 41, 37]}, "second": {"300 K": [24, 24, 25, 32], "600 K": [26, 26, 27, 33], "900 K": [28, 28, 28, 36]}, "third": {"300 K": [12, 12, 12, 19], "600 K": [14, 14, 14, 19], "900 K": [16, 16, 16, 19]}}, "undoped_seebeck_coefficient_microvolt_per_K": {"300 K": 0, "600 K": 1, "900 K": 3}, "undoped_seebeck_coefficient_with_scattering_by_density_of_states_microvolt_per_K": {"300 K": 11, "600 K": 19, "900 K": 27}, "undoped_seebeck_coefficient_by_axis_microvolt_per_K": {"best conducting": {"300 K": 20, "600 K": 35, "900 K": 46}, "second": {"300 K": -20, "600 K": -35, "900 K": -47}, "third": {"300 K": -10, "600 K": -19, "900 K": -26}}, "undoped_conductivity_over_relaxation_time_1e18_per_ohm_m_s": {"300 K": 22, "600 K": 25, "900 K": 28}, "undoped_conductivity_over_relaxation_time_by_axis_1e18_per_ohm_m_s": {"best conducting": {"300 K": 31, "600 K": 36, "900 K": 42}, "second": {"300 K": 24, "600 K": 26, "900 K": 28}, "third": {"300 K": 12, "600 K": 14, "900 K": 16}}, "undoped_carriers_of_each_sign_per_cm3": {"300 K": 2.9e+20, "600 K": 3.7e+20, "900 K": 5.2e+20}, "fermi_level_above_the_conduction_band_bottom_eV": {"300 K": [0.19, 0.2, 0.21, 0.33], "600 K": [0.19, 0.19, 0.2, 0.31], "900 K": [0.17, 0.17, 0.18, 0.27]}, "conductivity_mass_in_electron_masses": {"300 K": [0.77, 0.77, 0.81, 1.1], "600 K": [0.89, 0.89, 0.93, 1.3], "900 K": [1.2, 1.2, 1.2, 1.6]}, "seebeck_mass_in_electron_masses": {"300 K": [0.94, 0.95, 1.0, 1.3], "600 K": [1.0, 1.1, 1.1, 1.4], "900 K": [1.2, 1.2, 1.2, 1.4]}, "highest_power_factor_over_relaxation_time_1e10_W_per_m_K2_s": {"300 K": 1.5, "600 K": 3.9, "900 K": 2.9}, "doping_at_that_power_factor_per_cm3": {"300 K": 1e+21, "600 K": 1e+21, "900 K": 1e+21}, "seebeck_coefficient_at_that_power_factor_microvolt_per_K": {"300 K": -22, "600 K": -36, "900 K": -31}, "overlap_of_these_bands_eV": 0.4}, "structure": {"cell": {"a": 6.22, "b": 3.734, "c": 7.109, "beta": 89.92}, "sites": [["Zr", "1a", 0, 0, 0], ["Ti", "1b", 0.0596, 0.5, 0.3778], ["Ti", "1b", 0.5481, 0.5, 0.504], ["Ni", "1a", 0.3826, 0, 0.2506], ["Ni", "1a", 0.8928, 0, 0.6283], ["Ni", "1b", 0.1497, 0.5, 0.7438], ["Ni", "1b", 0.6725, 0.5, 0.131], ["As", "1a", 0.2766, 0, 0.5785], ["As", "1a", 0.7647, 0, 0.3203], ["As", "1b", 0.3024, 0.5, 0.0635], ["As", "1b", 0.7534, 0.5, 0.8044]], "relaxed_in": "r²SCAN", "starting_structure": "a calculated one from the Open Quantum Materials Database"}, "ground_state": {"method": "r²SCAN", "program": "dft", "energy_above_hull_meV_per_atom": 14, "magnetic_order": "none"}, "notes_on_the_results": {"notes": ["The bands are r²SCAN's, corrected by a fit to HSE06's own levels at 57 k-points. Near the edges the fit misses a point that is left out of it by about 13 meV, on average.", "The bands have an overlap of 0.40 eV, against an overlap of 0.26 eV in r²SCAN with spin–orbit coupling. A narrow gap or an overlap can change much with the method, and these results with it.", "Within 0.3 eV of their bottom, the conduction bands have minima at a point near k = (0.08, 0, 0.43) (2 valleys). Here k is in the reciprocal axes of the conventional cell. Valleys with a barrier of under 15 meV between them count as one.", "If the real crystal has a gap, even HSE06 may leave it too narrow or closed, since the structure was relaxed without one, which can move the bonds that set it.", "The undoped crystal's own electrons and holes change the coefficient by 10 μV/K or more up to 10²¹ per cm³ at 300 K, up to 10²¹ at 600 K and up to 10²¹ at 900 K, and the second set's often at heavier doping and lower temperature too. Those values, of which some even have their sign reversed, hang on the overlap, and on giving electrons and holes the same relaxation time.", "The undoped values hang on the overlap, and the coefficient above all on the assumption that electrons and holes have the same relaxation time.", "The highest power factor is sought among the dopings of 10¹⁷ to 10²¹ per cm³ that give the coefficient the carriers' own sign, and leave the Fermi level within 0.5 eV of the overlap. At 300, 600 and 900 K it is still rising at one of those limits. At 300, 600 and 900 K its coefficient is under 100 μV/K in size, so the carriers' own conduction of heat would leave a poor thermoelectric."]}, "run_times": {"this_property": ["r²SCAN+SOC single point with band energies, 13 runs (11 atoms, 320 k-points): from 43 s (bands at 23 k-points) to 1.7 min (bands at 87 k-points) on 16 vCPUs (AMD EPYC), summing to 15 min.", "Gaussian-process model of a hybrid's correction to the bands, 4 runs: 3 to 6 s each on 4 vCPUs (AMD EPYC), summing to 17 s.", "HSE06+SOC single point with band energies, 7 runs (11 atoms, 45 k-points, bands at 6 k-points, light settings): 82 s to 2.0 min each on 32 vCPUs (AMD EPYC), summing to 13 min.", "BoltzTraP2, band interpolation and Boltzmann transport (11 atoms, 20 bands, 646 irreducible k-points): 44 s on 4 vCPUs (AMD EPYC).", "BoltzTraP2, band interpolation and search for valleys (11 atoms, 20 bands, 646 irreducible k-points): 27 s on 4 vCPUs (AMD EPYC).", "Together these used 11 vCPU-hours."]}}